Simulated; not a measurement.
{"material": "LaRu₂ on 6H-SiC(000-1)", "family": "contacts to silicon carbide", "design": {"semiconductor": "6H-SiC", "face": "(000-1)", "contact": "LaRu2"}, "name": "LaRu₂ on 6H-SiC(000-1)", "semiconductor": "6H-SiC", "semiconductor_face": "(000-1)", "contact": "LaRu2", "contact_structure": "relaxed from COD 1523459", "contact_space_group": "Fd-3m", "spin": "none, so any magnetic order is left out", "terminating_element": null, "segregated_element": null, "method": "Periodic cells of alternating semiconductor and contact, each with two interfaces and its own orientation of the contact, which takes the strain. The learned potential PET-MAD chose each cell's endings and arrangement. Our DFT code then relaxed all but the semiconductor's middle in r²SCAN (PAW, 480 eV). A barrier joins r²SCAN's Fermi level to the bulk's HSE06 band edges through the electrostatic potential in that middle, with spin–orbit coupling in the valence edge. It is the named face's, and the interface energy is the mean of that face's and the opposite one's. The interface energy is against the bulk semiconductor and the strained contact, whose strain energy is the learned potential's, at the chemical potentials given, which are in the middle of any range that is left free, and against the pure element for any added atoms. That with no reservoir has each cell at the potentials that favour it least, of those that the two crystals allow. A relaxation has settled once its forces are under 0.12 eV/Å and the next step promises under 0.03 eV, or once they are under 0.35 eV/Å and two steps have gained under 0.03 eV.", "check_against_measurements": {"summary": "This method failed its comparison with measurements on such contacts. Against 8 published barriers of cleanly laid or reacted contacts on bare 6H-SiC, it was 0.39 eV off (root mean square), and 0.18 eV too high on average. Seven more, on oxygen-covered 3C-SiC, were 0.71 eV too low. Over all 15, the difference between two contacts was 0.51 eV off, which is worse than the 0.41 eV of predicting none, and had the right sign in only 12 of 23 pairs that differ by 0.2 eV or more. Most compounds, and interface energies, are unchecked. The calculated gaps are 0.11 to 0.14 eV under the measured ones in Hara's thesis (Kyoto University). So these values are this method's, and aren't known to be a real contact's.", "properties": {}}, "notes": ["with one cell, the barrier is that of the arrangement found, and another search could give a different one", "on this polar face the barrier is rough, as the potential's slope in the semiconductor's middle is followed in a straight line to the face", "every interface is clean and at 0 K; the search lets the outer 3 to 4 Å of each crystal mix, which for a reactive metal can take up most or all of the contact, as that may be only 11 Å thick", "the search is short and can miss the lowest arrangement, and the barriers have no image lowering or band bending", "the k-mesh is shifted to leave out the zone's centre, so states at a band's very edge aren't sampled; a negative barrier means that the Fermi level lies in the band, and its size is rough", "VASP supplied the band edges' small steps from the k-mesh to the true extrema, and the spin–orbit shift", "the search could add or remove outer atoms, so the element that meets the contact needn't be the one that usually ends this face"], "caution": "Some of these results are doubtful; see the notes after them.", "electron_barrier_eV": 1.29, "hole_barrier_eV": 1.62, "hse06_band_gap_eV": 2.91, "interface_energy_J_per_m2": 1.05, "interface_energy_with_no_reservoir_J_per_m2": 1.39, "values_are": "means over the cells", "cells_without_a_result": 0, "barrier_standard_error_eV": 0.27, "barrier_standard_error_is": "from the 0.27 eV by which such a contact's cells usually scatter", "chemical_potentials_against_the_elements_eV": {"Si": -0.36, "C": -0.36, "La": -0.15, "Ru": -0.08}, "cells": [{"contact_face": "(111)", "contact_strains_percent": [-1.8, -1.8], "area_angstrom2": 24.6, "formula": "C21La6Ru12Si24", "electron_barrier_eV": 1.29, "hole_barrier_eV": 1.62, "interface_energy_J_per_m2": 1.05, "rough_electron_barrier_at_the_opposite_face_eV": 0.07, "k_mesh": [6, 6, 1], "largest_force_eV_per_angstrom": 0.121, "relaxation_settled": true, "thickest_mixed_layer_angstrom": 0.0, "contact_atoms": 18, "contact_atoms_over_3.6_angstrom_from_the_semiconductors": 11, "structure_from_the_learned_potential": {"lattice_angstrom": [[4.615, 2.664, 0.0], [-4.615, 2.664, 0.0], [-3.193, -0.014, 33.264]], "species": ["Ru", "Ru", "Ru", "La", "Ru", "La", "Si", "Si", "C", "C", "C", "Si", "Si", "Si", "Si", "C", "C", "C", "Si", "Si", "Si", "C", "C", "C", "Si", "Si", "Si", "C", "C", "C", "Si", "Si", "Si", "C", "C", "C", "Si", "Si", "Si", "C", "C", "C", "Si", "Si", "Si", "C", "C", "C", "Si", "Si", "Si", "Ru", "Ru", "Ru", "La", "Ru", "La", "Ru", "Ru", "Ru", "La", "Ru", "La"], "cartesian_positions_angstrom": [[2.381, 2.195, -12.919], [-2.222, 2.243, -12.903], [0.028, 0.896, -12.864], [0.069, 3.56, -11.297], [3.087, 3.545, -10.587], [1.588, 0.892, -10.027], [3.078, 3.551, -8.146], [0.003, 3.552, -8.023], [4.584, 2.651, -7.26], [-1.509, 2.646, -7.262], [1.542, 2.7, -7.258], [-3.077, 3.553, -7.116], [-1.472, 2.624, -5.351], [-0.067, -0.035, -5.35], [1.542, 2.742, -5.35], [1.538, 0.889, -4.832], [-1.537, 0.889, -4.709], [0.0, 3.553, -4.714], [1.538, 0.888, -2.831], [-1.538, 0.888, -2.831], [0.0, 3.553, -2.831], [0.0, 1.776, -2.204], [1.538, 4.441, -2.204], [-1.538, 4.441, -2.204], [0.0, 1.776, -0.317], [1.538, 4.441, -0.317], [-1.538, 4.441, -0.317], [-1.538, 2.664, 0.307], [0.0, 0.0, 0.307], [1.538, 2.664, 0.307], [-1.538, 2.664, 2.2], [0.0, 0.0, 2.2], [1.538, 2.664, 2.2], [0.0, 1.776, 2.831], [1.538, 4.441, 2.831], [-1.538, 4.441, 2.831], [0.005, 1.778, 4.719], [1.532, 4.442, 4.719], [-1.538, 4.432, 4.719], [1.538, 0.886, 5.363], [-1.539, 0.886, 5.316], [0.0, 3.55, 5.369], [-1.54, 0.885, 7.179], [-3.077, 3.549, 7.264], [-0.0, 3.549, 7.277], [-0.019, 0.012, 7.854], [1.56, 2.668, 7.857], [-1.542, 2.638, 7.856], [-0.293, 0.18, 9.717], [1.843, 2.825, 9.72], [-1.55, 2.322, 9.722], [-3.49, 2.014, 11.241], [0.416, 2.005, 11.247], [-1.552, 3.96, 11.251], [-1.535, 0.903, 12.882], [1.535, 0.899, 13.463], [0.026, 3.566, 14.084], [2.299, 2.152, 15.753], [-2.299, 2.244, 15.773], [-0.098, 0.895, 15.807], [0.05, 3.565, 17.51], [-1.538, 0.888, 18.096], [-3.045, 3.562, 18.633]]}, "structure_relaxed_in_r2scan": {"lattice_angstrom": [[4.615, 2.664, 0.0], [-4.615, 2.664, 0.0], [-3.245, -0.028, 33.283]], "species": ["Ru", "Ru", "Ru", "La", "Ru", "La", "Si", "Si", "C", "C", "C", "Si", "Si", "Si", "Si", "C", "C", "C", "Si", "Si", "Si", "C", "C", "C", "Si", "Si", "Si", "C", "C", "C", "Si", "Si", "Si", "C", "C", "C", "Si", "Si", "Si", "C", "C", "C", "Si", "Si", "Si", "C", "C", "C", "Si", "Si", "Si", "Ru", "Ru", "Ru", "La", "Ru", "La", "Ru", "Ru", "Ru", "La", "Ru", "La"], "cartesian_positions_angstrom": [[2.38, 2.202, -12.918], [-2.209, 2.239, -12.896], [0.064, 0.918, -12.89], [0.04, 3.576, -11.262], [3.112, 3.553, -10.613], [1.578, 0.903, -10.225], [3.076, 3.55, -8.151], [-0.0, 3.553, -8.045], [4.583, 2.658, -7.268], [-1.515, 2.639, -7.27], [1.546, 2.692, -7.27], [-3.076, 3.55, -7.338], [-1.508, 2.642, -5.362], [-0.035, -0.018, -5.361], [1.544, 2.701, -5.362], [1.537, 0.887, -4.747], [-1.538, 0.888, -4.713], [0.001, 3.55, -4.72], [1.538, 0.888, -2.831], [-1.538, 0.888, -2.831], [0.0, 3.553, -2.831], [0.0, 1.776, -2.204], [1.538, 4.441, -2.204], [-1.538, 4.441, -2.204], [0.0, 1.776, -0.317], [1.538, 4.441, -0.317], [-1.538, 4.441, -0.317], [-1.538, 2.664, 0.307], [0.0, 0.0, 0.307], [1.538, 2.664, 0.307], [-1.538, 2.664, 2.2], [0.0, 0.0, 2.2], [1.538, 2.664, 2.2], [0.0, 1.776, 2.831], [1.538, 4.441, 2.831], [-1.538, 4.441, 2.831], [0.004, 1.778, 4.724], [1.532, 4.441, 4.724], [-1.539, 4.435, 4.724], [1.538, 0.886, 5.35], [-1.539, 0.888, 5.31], [-0.002, 3.552, 5.358], [-1.537, 0.886, 7.177], [-3.079, 3.554, 7.255], [-0.004, 3.55, 7.274], [-0.015, 0.014, 7.849], [1.56, 2.672, 7.848], [-1.55, 2.64, 7.848], [-0.284, 0.214, 9.721], [1.864, 2.802, 9.72], [-1.584, 2.314, 9.721], [-3.51, 2.014, 11.237], [0.421, 2.027, 11.236], [-1.536, 3.949, 11.243], [-1.528, 0.905, 12.982], [1.546, 0.904, 13.37], [0.019, 3.569, 14.165], [2.258, 2.115, 15.764], [-2.339, 2.261, 15.807], [-0.062, 0.905, 15.82], [-0.006, 3.558, 17.534], [-1.545, 0.891, 18.018], [-3.098, 3.557, 18.677]]}}], "notes_on_the_results": {"notes": ["the search could add or remove atoms at the chemical potentials given, as if from a reservoir, and the interface energy includes what that gained; had the two crystals been their only source, with pure elements left over, the same cells would give 1.39 J/m², or less if those elements reacted in turn", "the learned potential has this contact's own cell up to 5% from r²SCAN's, so its choice of cells, and the strain energy that the interface energy rests on, are less sure"]}, "run_times": ["structure search with the learned potential PET-MAD (63 atoms): 460 s on 16 vCPUs (AMD EPYC).", "r²SCAN relaxation in our DFT code (63 atoms): 113 s on 16 vCPUs (Intel Xeon).", "r²SCAN single point in our DFT code (63 atoms): 178 s on 16 vCPUs (Intel Xeon)."]}